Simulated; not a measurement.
{"formula": "CaC4O4", "space_group": "I4_1/amd", "property": "orbital make-up of the electronic states", "method": {"name": "r²SCAN, with Löwdin's projections of the states", "program": "our DFT code", "known_error": "In our tests on 61 crystals, our DFT code and VASP agreed within 0.05 eV on a centre and 1 point on a share nine times in ten, but another choice of orbitals often changes a share by 10 to 60% of itself, and typically moves a centre by 0.1 eV, or by 0.3 for an early metal's d and 0.7 for a metal's p."}, "notes": ["Our DFT code projects the states on free atoms' orbitals, made orthogonal by Löwdin's method, and our own script averages over energy, so counts and shares are approximate.", "A shell's centre is the mean energy of the middle 80% of its filled states, over all its element's atoms, and its marks are the means around their 10% and 90% points. Its count includes its share of the bonds, so a formally empty shell has one too.", "Energies are from the valence-band top, and states are counted down to −12 eV. A shell may have gaps between its marks, so its centre is a mean and needn't be a level. Weight in a distant band can pull a mark far out, and the centre too.", "The shares of the highest filled and the lowest empty state are means over any states that are degenerate with them. Those within 0.3 eV can differ, since a flatter band nearby can outweigh that state.", "The rest of the states lies in shells that aren't named, such as most elements' outer s, or in no orbital, as between the atoms. Most metals' empty p shells aren't projected on, so their neighbours' counts and shares take in part of that weight.", "The empty d shell of Ca is projected on for the shares, and not for the counts.", "The d shell of Ca is wide enough to take in part of the neighbours' states, so its weight in the filled states can be too high.", "The remaining notes are on the crystal's structure and ground state.", "The gap in r²SCAN is typically 20 to 30% too narrow, by our tests."], "caution": "Some of these results are doubtful; see the notes after them.", "structure": {"origin_choice": 2, "cell": {"a": 6.9, "c": 10.211}, "sites": [["Ca", "4a", 0, 0.75, 0.125], ["C", "8e", 0, 0.25, 0.1749], ["C", "8e", 0, 0.25, 0.3159], ["O", "16h", 0, 0.0901, 0.1162]], "relaxed_in": "r²SCAN", "starting_structure": "a calculated one from the Materials Project"}, "values": {"filled_shells": {"C 2p": {"electrons_per_atom": 2.3, "centre_eV": -4.4, "lower_mark_eV": -10.1, "upper_mark_eV": -0.4}, "O 2p": {"electrons_per_atom": 4.8, "centre_eV": -2.53, "lower_mark_eV": -6.2, "upper_mark_eV": -0.3}}, "shares_within_0.3_eV_of_the_valence_band_top_percent": {"O 2p": 66, "C 2p": 31, "Ca 3d": 1, "the rest": 2}, "shares_within_0.3_eV_of_the_conduction_band_bottom_percent": {"C 2p": 66, "O 2p": 26, "Ca 3d": 4, "the rest": 4}, "shares_of_the_highest_filled_state_percent": {"O 2p": 72, "C 2p": 27, "the rest": 1}, "shares_of_the_lowest_empty_state_percent": {"C 2p": 67, "O 2p": 27, "the rest": 5}}, "ground_state": {"method": "r²SCAN", "program": "our DFT code", "energy_above_hull_meV_per_atom": 352, "magnetic_order": "none"}, "notes_on_the_results": {"notes": ["What a shell has below the lowest energy that is counted, as in the 2s bands of N, O and F, is left out, so its count can be short. That limit may run through a band here, so the marks and centres of C 2p may depend on it."]}, "run_times": {"this_property": ["Our DFT code, r²SCAN single point with density of states, 2 runs (18 atoms, 5×5×5 k-mesh, 11×11×11 k-mesh for the density of states): 15 to 22 s each on 16 vCPUs (AMD EPYC).", "Of these, the runs added for the analysis of the shells (methods run: r²SCAN) used 5.9 vCPU-minutes.", "Of these, the runs added for the analysis of the band edges (methods run: r²SCAN) used 4.0 vCPU-minutes.", "A calculation may also rest on runs that weren't added for it."]}}